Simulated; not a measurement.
{"formula": "AsTeS2", "space_group": "P1", "property": "effective masses", "method": {"name": "r²SCAN+rVV10 without spin–orbit coupling or phonons, as the bare bands' conductivity masses, averaged over each edge's carriers at 300 K", "program": "The DFT code and BoltzTraP2 26.3.1", "known_error": "In our tests against HSE06 with spin–orbit coupling, r²SCAN's mean masses were 8% off for the electrons of 12 semiconductors and 13% off for the holes of nine, which were mostly too light."}, "notes": ["A carrier's mass is the harmonic mean over directions.", "The distance to the next band is the least at one k-point, among the states within 0.1 eV of the edge.", "Spin–orbit coupling on its heavy atoms can change the masses markedly.", "Coordinates of k are in the reciprocal axes of the conventional cell.", "The remaining notes are on the crystal's structure and ground state.", "Without spin–orbit coupling, a narrow gap in r²SCAN+rVV10 of a compound of Sb, Te, Hg or Tl can be too wide as well as too narrow."], "caution": "The crystal's structure or ground state is in some doubt; see the notes after the results.", "values": {"electron_mass_mₑ": 0.38, "electron_masses_by_direction_mₑ": {"at 5° from b": 0.15, "at 6° from the normal to the bc plane": 1.4, "at 4° from c": 2.7}, "electron_mass_within_layers_mₑ": 1.7, "electron_density_of_states_mass_mₑ": 0.75, "effective_density_of_conduction_states_at_300_K_per_cm3": 1.6e+19, "conduction_bottom_at": "zone-boundary point k = (0, 0.5, 0)", "distance_to_the_next_conduction_band_eV": 0.4, "hole_mass_mₑ": 0.66, "hole_masses_by_direction_mₑ": {"at 6° from b": 0.27, "at 17° from the normal to the bc plane": 1.7, "at 17° from c": 4.8}, "hole_mass_within_layers_mₑ": 2.0, "hole_density_of_states_mass_mₑ": 1.7, "effective_density_of_valence_states_at_300_K_per_cm3": 5.8e+19, "valence_top_at": "near k = (0.39, 0.5, 0.28)", "distance_to_the_next_valence_band_eV": 0.39}, "structure": {"cell": {"a": 4.69, "b": 5.939, "c": 8.719, "alpha": 89.66, "beta": 103.19, "gamma": 80.17}, "sites": [["As", "1a", 0, 0, 0], ["As", "1a", 0.5466, 0.5729, 0.9032], ["Te", "1a", 0.1505, 0.0388, 0.4336], ["Te", "1a", 0.3268, 0.5675, 0.4662], ["S", "1a", 0.1591, 0.5255, 0.7042], ["S", "1a", 0.2487, 0.6364, 0.0786], ["S", "1a", 0.58, 0.9339, 0.8266], ["S", "1a", 0.7599, 0.0536, 0.1997]], "relaxed_in": "r²SCAN+rVV10", "starting_structure": "a calculated one from the Alexandria database"}, "ground_state": {"method": "r²SCAN+rVV10", "program": "dft", "energy_above_hull_meV_per_atom": 63, "magnetic_order": "none"}, "notes_on_the_results": {"notes": ["The remaining notes are on the crystal's structure and ground state.", "The crystal's relaxation moved far from the starting structure.", "Started from a learned potential's guess instead, DFT relaxes the crystal into another form, with space group P1 and 29.14 Å³ per atom, which is 13 meV per atom lower, and which the energy above the hull doesn't count."]}, "run_times": {"this_property": ["r²SCAN+rVV10 single point with band energies, 5 runs (8 atoms, 48 k-points): from 9 s (bands at 127 k-points) to 15 s (bands at 320 k-points) on 16 vCPUs (AMD EPYC), summing to 63 s.", "r²SCAN+rVV10 single point with band energies (8 atoms, 48 k-points, bands at 1 k-point): 12 s on 4 vCPUs (AMD EPYC).", "BoltzTraP2, band interpolation and Boltzmann transport (8 atoms, 4 bands, 614 irreducible k-points): 11 s on 4 vCPUs (AMD EPYC).", "Together these used 18 vCPU-minutes."]}}